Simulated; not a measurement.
{"material": "amorphous Si₅₂B₄₂C₆ at 2.485 g/cm³", "nominal_atomic_percent": {"B": 42.0, "C": 6.0, "Si": 52.0}, "how_its_cells_were_made": "Learned potentials (NEPs) cooled 6 melts of about 100 atoms (starting temperature 2500 to 2800 K) at 5.4 to 6.1 K/ps, at the stated density. Of several coolings of each, the amorphous one of lowest energy was annealed by the learned potential PET-MAD. The amorphous ones were 5 from NEP89 and 1 from the NEP fitted to PBEsol. VASP, in r²SCAN+rVV10 without spin, then relaxed each glass's atoms at 0 K. Springs hindered gas molecules from forming while it was hot. The density is an input. So fast a quench leaves far more dangling bonds than a real film has, and the composition may really crystallise or unmix.", "cell": "Number 3 of 6. One cell's values scatter about the glass's.", "atoms_in_the_cell": {"B": 42, "C": 6, "Si": 52}, "structure": {"method": "A learned potential's quench, last relaxed in r²SCAN+rVV10 by our DFT code.", "cubic_cell_side_angstrom": 10.99, "positions_angstrom": {"B": [[8.55, 3.39, 1.5], [9.68, 9.67, 4.33], [2.17, 7.91, 0.41], [9.73, 0.61, 0.7], [4.27, 1.94, 3.89], [6.56, 9.21, 7.25], [1.8, 6.32, 1.22], [1.21, 7.82, 4.02], [3.76, 8.36, 7.69], [2.22, 6.36, 10.55], [3.87, 6.87, 6.77], [5.34, 8.72, 8.54], [6.96, 6.08, 6.37], [8.29, 5.18, 5.79], [1.15, 2.8, 3.06], [5.78, 9.0, 5.68], [0.85, 5.99, 9.52], [9.77, 2.39, 0.66], [4.66, 7.01, 8.42], [6.38, 1.43, 9.47], [8.74, 10.79, 10.51], [9.5, 6.11, 4.9], [7.13, 7.87, 6.1], [0.11, 8.85, 4.89], [4.82, 3.37, 4.69], [1.07, 5.19, 0.11], [8.15, 7.47, 2.07], [4.72, 3.48, 7.77], [4.06, 8.48, 5.95], [5.96, 2.16, 4.46], [5.5, 1.99, 8.07], [7.94, 0.83, 9.38], [6.94, 0.08, 10.75], [8.17, 10.87, 1.21], [7.29, 1.69, 8.06], [10.98, 6.0, 1.31], [4.86, 9.63, 7.1], [6.93, 1.0, 1.45], [9.57, 1.39, 10.15], [0.5, 9.41, 6.5], [8.71, 1.51, 1.91], [8.98, 0.18, 4.28]], "C": [[9.21, 4.31, 2.62], [9.41, 1.38, 3.39], [1.7, 6.26, 4.36], [10.55, 4.95, 2.36], [0.39, 3.4, 4.37], [8.27, 3.6, 5.45]], "Si": [[0.16, 5.27, 4.13], [7.13, 0.71, 5.16], [3.16, 1.22, 5.43], [0.88, 8.17, 2.02], [0.44, 10.6, 1.31], [5.38, 6.97, 5.21], [8.27, 5.82, 3.29], [7.86, 10.78, 7.37], [3.67, 9.31, 0.61], [10.87, 3.08, 7.58], [1.16, 2.51, 5.77], [2.23, 0.22, 8.88], [9.78, 7.7, 0.99], [9.51, 3.09, 4.12], [8.25, 9.36, 2.72], [0.31, 0.95, 3.17], [2.33, 5.75, 6.08], [3.47, 3.67, 6.16], [7.0, 7.64, 0.42], [9.69, 9.12, 9.81], [0.66, 5.31, 7.69], [6.78, 7.27, 8.08], [6.93, 4.01, 0.49], [8.42, 7.21, 9.62], [4.18, 0.55, 7.47], [4.06, 5.95, 10.04], [10.17, 10.4, 7.58], [0.42, 3.54, 1.24], [0.96, 8.01, 9.78], [3.83, 3.72, 9.52], [0.07, 1.18, 8.81], [5.74, 2.08, 0.22], [3.45, 2.38, 0.5], [10.06, 5.67, 10.36], [3.1, 3.27, 2.72], [9.04, 8.02, 5.37], [8.87, 3.64, 10.18], [1.06, 10.89, 5.16], [5.72, 9.39, 10.45], [5.6, 5.9, 0.81], [8.52, 3.05, 7.2], [5.68, 0.83, 2.96], [9.68, 6.36, 6.92], [2.74, 9.13, 4.51], [2.78, 5.67, 2.9], [2.45, 0.25, 0.21], [6.27, 9.77, 3.88], [5.35, 5.37, 7.32], [6.77, 4.05, 4.33], [4.79, 6.75, 2.93], [4.29, 9.1, 2.8], [1.89, 9.06, 7.96]]}}, "density": {"method": "It's an input.", "g_per_cm3": 2.49}, "pressure": {"method": "The static pressure at that density, in r²SCAN+rVV10 by our DFT code.", "known_error": "It was within 1.5 GPa of VASP's in 19 films. It depends on the quench, and isn't a prediction of a deposited film's stress.", "gpa": -0.2}, "thermal_conductivity": {"method": "Calculated by the harmonic theory of Allen and Feldman, in r²SCAN+rVV10 without spin, by our plane-wave PAW DFT code. That relaxed the cell's atoms again at its volume, to 0.003 eV/Å, and found its force constants by perturbation theory, at 500 eV and the k-point (¼, ¼, ¼). They were interpolated to 4×4×4 wavevectors. The long-ranged forces of the Born charges are left out in this cell, where the filled and empty levels at that k-point, which may be a defect's, lie within 0.5 eV, and the levels there are smeared by 0.05 eV. A mode's diffusivity sums its couplings to the others by the heat flux, and we gave that sum's delta function a Gaussian's standard deviation of 1.4 meV, which is four spacings of the lower half of the modes. The modes have Bose–Einstein statistics, and the structure is frozen at every temperature. Anharmonicity, the long free paths of sound waves, any electrons' heat and a film's interfaces are left out.", "known_error": "It failed its check, and can read far too low. For 17 films of silicon nitride, silicon and carbon at room temperature, it gave a median 0.7 of the measured value, and 0.4 to 1.0 for eight in ten. It told them apart no better than one constant does. Hydrogenated silicon came out at a third of the measured value, and a bulk diamond-like carbon at under a tenth. Three carbon films read 0.8 to 1.5 at room temperature, and 0.4 to 0.9 at 100 K.", "cautions": ["Some of these results are doubtful; see the notes after them."], "at_300_k_w_per_m_k": 0.805, "along_x_y_and_z_at_300_k_w_per_m_k": [0.812, 0.807, 0.795], "by_temperature_w_per_m_k": {"100 K": 0.416, "150 K": 0.585, "200 K": 0.692, "250 K": 0.76, "300 K": 0.805, "400 K": 0.857, "500 K": 0.884, "600 K": 0.9}, "notes_on_the_results": {"cautions": ["In this cell, halving or doubling the Gaussian changes the value at 100 K by 12%."]}}, "run_times": ["r²SCAN+rVV10 relaxation, perturbation theory and Allen–Feldman sums in our DFT code (100 atoms): 466 s on 16 vCPUs (AMD EPYC)."]}